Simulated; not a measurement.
{"formula": "C8H7Br3N2O3", "space_group": "P-1", "property": "orbital make-up of the electronic states", "method": {"name": "r²SCAN+rVV10, with Löwdin's projections of the states", "program": "our DFT code", "known_error": "In our tests on 61 crystals, our DFT code and VASP agreed within 0.05 eV on a centre and 1 point on a share nine times in ten, but another choice of orbitals often changes a share by 10 to 60% of itself, and typically moves a centre by 0.1 eV, or by 0.3 for an early metal's d and 0.7 for a metal's p."}, "notes": ["Our DFT code projects the states on free atoms' orbitals, made orthogonal by Löwdin's method, and our own script averages over energy, so counts and shares are approximate.", "A shell's centre is the mean energy of the middle 80% of its filled states, over all its element's atoms, and its marks are the means around their 10% and 90% points. Its count includes its share of the bonds, so a formally empty shell has one too.", "Energies are from the valence-band top, and states are counted down to −12 eV. A shell may have gaps between its marks, so its centre is a mean and needn't be a level. Weight in a distant band can pull a mark far out, and the centre too.", "The shares of the highest filled and the lowest empty state are means over any states that are degenerate with them. Those within 0.3 eV can differ, since a flatter band nearby can outweigh that state.", "The rest of the states lies in shells that aren't named, such as most elements' outer s, or in no orbital, as between the atoms.", "These states are calculated without spin–orbit coupling, which would split Br 4p.", "The remaining notes are on the crystal's structure and ground state.", "In a crystal of molecules, the gap in r²SCAN+rVV10 was typically 35 to 45% narrower than by G₀W₀ in our tests."], "caution": "Some of these results are doubtful; see the notes after them.", "values": {"filled_shells": {"C 2p": {"electrons_per_atom": 2.4, "centre_eV": -5.77, "lower_mark_eV": -9.5, "upper_mark_eV": -1.4}, "H 1s": {"electrons_per_atom": 0.6, "centre_eV": -6.67, "lower_mark_eV": -10.5, "upper_mark_eV": -3.7}, "O 2p": {"electrons_per_atom": 4.6, "centre_eV": -4.29, "lower_mark_eV": -9.0, "upper_mark_eV": -1.4}, "N 2p": {"electrons_per_atom": 3.5, "centre_eV": -5.88, "lower_mark_eV": -10.0, "upper_mark_eV": -1.1}, "Br 4p": {"electrons_per_atom": 5.0, "centre_eV": -3.21, "lower_mark_eV": -6.3, "upper_mark_eV": -1.3}}, "shares_within_0.3_eV_of_the_valence_band_top_percent": {"C 2p": 65, "Br 4p": 25, "N 2p": 7, "O 2p": 2, "the rest": 1}, "shares_within_0.3_eV_of_the_conduction_band_bottom_percent": {"C 2p": 45, "Br 4p": 15, "N 2p": 14, "O 2p": 8, "H 1s": 2, "the rest": 16}, "shares_of_the_highest_filled_state_percent": {"C 2p": 64, "Br 4p": 28, "N 2p": 4, "O 2p": 2, "the rest": 1}, "shares_of_the_lowest_empty_state_percent": {"C 2p": 49, "N 2p": 17, "O 2p": 10, "Br 4p": 9, "H 1s": 3, "the rest": 13}}, "structure": {"cell": {"a": 6.643, "b": 7.725, "c": 11.691, "alpha": 89.77, "beta": 88.91, "gamma": 99.95}, "sites": [["C", "2i", 0.1335, 0.493, 0.1823], ["C", "2i", -0.0446, 0.16, 0.6302], ["C", "2i", -0.115, 0.6444, 0.9118], ["C", "2i", 0.0652, 0.7796, 0.4819], ["C", "2i", 0.1197, 0.324, 0.485], ["C", "2i", 0.1986, 0.4173, 0.38], ["C", "2i", 0.1522, 0.2297, 0.6624], ["C", "2i", 0.1025, 0.7386, 0.9245], ["H", "2i", -0.1699, 0.5826, 0.9938], ["H", "2i", 0.2123, 0.2579, 0.1054], ["H", "2i", -0.0396, 0.4083, 0.8377], ["H", "2i", 0.0774, 0.6465, 0.6985], ["H", "2i", 0.2914, 0.559, 0.1889], ["H", "2i", 0.0083, 0.8651, 0.0507], ["H", "2i", 0.3958, 0.3974, 0.5772], ["O", "2i", 0.1327, 0.8638, 0.0054], ["O", "2i", 0.3791, 0.4921, 0.3729], ["O", "2i", 0.246, 0.7089, 0.8676], ["N", "2i", -0.0693, 0.5844, 0.7073], ["N", "2i", 0.249, 0.327, 0.5754], ["Br", "2i", 0.2422, 0.9842, 0.2817], ["Br", "2i", 0.3034, 0.8314, 0.5659], ["Br", "2i", 0.2809, 0.1955, 0.7986]], "relaxed_in": "r²SCAN+rVV10", "starting_structure": "a measured one from the Crystallography Open Database"}, "ground_state": {"method": "r²SCAN+rVV10", "program": "our DFT code", "energy_above_hull_meV_per_atom": 272, "magnetic_order": "none"}, "notes_on_the_results": {"notes": ["What a shell has below the lowest energy that is counted, as in the 2s bands of N, O and F, is left out, so its count can be short. That limit may run through a band here, so the marks and centres of H 1s may depend on it.", "The remaining notes are on the crystal's structure and ground state.", "The crystal's relaxation moved far from the starting structure.", "Started from a learned potential's guess instead, DFT relaxes the crystal into another form, with space group P-1 and 12.29 Å³ per atom, which is 13 meV per atom lower, and which the energy above the hull doesn't count."]}, "run_times": {"this_property": ["Our DFT code, r²SCAN+rVV10 single point with density of states (46 atoms, 48 k-points, 360-point k-mesh for the density of states): 2.1 min on 16 vCPUs (AMD EPYC)."]}}